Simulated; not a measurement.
{"formula": "K2NaYI6", "space_group": "R3", "property": "Bader charges", "method": {"name": "r²SCAN+rVV10, with Bader's analysis of the density", "program": "our DFT code", "known_error": "In our tests on over 100 crystals, our DFT code's and VASP's mean charges of an element differed by 0.01 e in the median, and by about 0.3 e at most, in perchlorates, where our DFT code's match a calculation with all the electrons."}, "notes": ["A Bader charge is not an oxidation state: in a salt it's usually smaller, and in an alloy it also counts how the atoms share the space.", "Our own script averages the atoms' charges, and gives any maximum of the density on a bond between two like atoms of a non-metal or metalloid to those atoms.", "The values leave out spin–orbit coupling.", "The remaining notes are on the crystal's structure and ground state.", "The gap of a halide in r²SCAN+rVV10 is typically 25 to 35% too narrow, by our tests.", "With spin–orbit coupling a gap in r²SCAN+rVV10 is usually too narrow, so it needn't be nearer the real one than the gap without."], "structure": {"cell": {"a": 8.379, "c": 20.788}, "sites": [["K", "3a", 0, 0, 0], ["K", "3a", 0, 0, 0.4919], ["Na", "3a", 0, 0, 0.2116], ["Y", "3a", 0, 0, 0.7077], ["I", "9b", 0.0061, 0.4069, 0.4552], ["I", "9b", 0.073, 0.7225, 0.2885]], "relaxed_in": "r²SCAN+rVV10", "starting_structure": "a calculated one from the Alexandria database"}, "values": {"mean_charges_e": {"K": 0.85, "Na": 0.87, "Y": 1.99, "I": -0.76}, "mean_basin_volumes_Å3": {"K": 23.5, "Na": 10.1, "Y": 15.9, "I": 56.3}}, "ground_state": {"method": "r²SCAN+rVV10", "program": "our DFT code", "energy_above_hull_meV_per_atom": 26, "magnetic_order": "none"}, "notes_on_the_results": {"notes": ["The basins leave out 3% of the cell, where the density is under 0.001 electrons per bohr³."]}, "run_times": {"this_property": ["Our DFT code, r²SCAN+rVV10 single point with Bader charges (10 atoms, 98 k-points): 52 s on 4 vCPUs (Intel Xeon)."]}}